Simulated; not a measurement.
{"formula": "Cd2GeO4", "space_group": "Pnma", "property": "relaxed structure and ground state", "method": {"name": "r²SCAN", "program": "ABINIT 10.8.3", "in_general": "The crystal is relaxed with density functional theory in ABINIT, a plane-wave PAW code, using r²SCAN, a meta-GGA functional, with spin. DFT starts from a learned potential's guess (PET-MAD or PET-OMat) where that lies near the starting structure, and from the starting structure too where the guess goes far. A few collinear magnetic orders are tried wherever a moment survives, and the relaxation keeps the starting symmetry unless such an order lowers it. All this is at 0 K, for perfectly ordered crystals, without zero-point energy, spin–orbit coupling, a Hubbard U or long-range dispersion forces. ABINIT's PAW files are the JTH set, which was made with PBE.", "caveats": ["With this program's PAW files, the formation energies of some oxides, nitrides and fluorides lay 0.04 to 0.07 eV per atom from another program's in tests."]}, "structure": {"cell": {"a": 11.195, "b": 6.596, "c": 5.227}, "sites": [["Cd", "4a", 0, 0, 0], ["Cd", "4c", 0.2198, 0.25, 0.489], ["Ge", "4c", 0.4017, 0.25, 0.9337], ["O", "4c", 0.0473, 0.25, 0.7106], ["O", "4c", 0.4037, 0.25, 0.2678], ["O", "8d", 0.1651, 0.5385, 0.2798]], "relaxed_in": "r²SCAN", "starting_structure": "a measured one from the Crystallography Open Database", "before_relaxation": {"space_group": "Pnma", "cell": {"a": 11.12, "b": 6.57, "c": 5.19}, "sites": [["Cd", "4a", 0, 0, 0], ["Cd", "4c", 0.221, 0.25, 0.478], ["Ge", "4c", 0.4, 0.25, 0.93], ["O", "4c", 0.041, 0.25, 0.706], ["O", "4c", 0.4, 0.25, 0.254], ["O", "8d", 0.164, 0.528, 0.276]]}}, "values": {"volume_Å3_per_atom": 13.78, "density_g_per_cm3": 6.22, "formation_energy_eV_per_atom": -1.542, "band_gap_eV": 1.7, "least_direct_gap_eV": 1.7, "magnetic_order": "none"}, "measured": ["Measured at an unlisted temperature: a = 11.120 Å, b = 6.570 Å and c = 5.190 Å (Kristallografiya 17, 217, 1972; COD 1525661). The relaxed volume is 1.8% larger. In the measured cell, the relaxed fractional coordinates put every atom within 0.09 Å of its measured place."], "notes_on_the_results": {"notes": ["Relaxed Cd₂GeO₄: space group Pnma, 28 atoms in the primitive cell, 13.78 Å³ per atom, 6.22 g/cm³", "Neighbours: Cd1 has 6 O (2 at 2.30, 2 at 2.31 and 2 at 2.37 Å) [CdO₆ octahedron, angles 72 to 108°]. Cd2 has 6 O at 2.25 to 2.43 Å [CdO₆ octahedron, angles 70 to 113°]. Ge has 4 O (1 at 1.75, 2 at 1.78 and 1 at 1.80 Å) [GeO₄ tetrahedron, angles 101 to 117°]. O1 has 1 Ge at 1.80 Å and 3 Cd (1 at 2.25 and 2 at 2.30 Å). O2 has 1 Ge at 1.75 Å and 3 Cd (2 at 2.31 and 1 at 2.36 Å). O3 has 1 Ge at 1.78 Å and 3 Cd (1 at 2.28, 1 at 2.37 and 1 at 2.43 Å). The shortest Cd–Ge distance is 3.01 Å and Cd–Cd 3.30 Å.", "Formation energy: −1.542 eV per atom, from hcp Cd (space group P6_3/mmc), Ge (space group Fd-3m) and O₂ molecules.", "Magnetism: no moments survive from a start with parallel spins.", "Band gap (r²SCAN): 1.70 eV, direct, at Γ."]}, "run_times": {"this_calculation": ["The learned potential PET-MAD, first guess at the structure, which DFT may not use (28 atoms): 11 s on 4 vCPUs (AMD EPYC).", "ABINIT, r²SCAN single point, 2 runs (28 atoms): 10 min (60 k-points) and 10 min (18 k-points, spin-polarised, light settings) on 16 vCPUs (Intel Xeon).", "The learned potential PET-OMat, finite-difference Hessian to precondition DFT's relaxation (28 atoms): 12 s on 4 vCPUs (AMD EPYC).", "ABINIT, r²SCAN relaxation (28 atoms, 18 k-points, 2 steps): 9.7 min on 16 vCPUs (Intel Xeon).", "ABINIT, r²SCAN single point with band energies (28 atoms, 24 k-points, bands at 58 k-points): 17 min on 16 vCPUs (Intel Xeon).", "Together these used 13 vCPU-hours."]}}